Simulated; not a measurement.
{"formula": "MgNi", "space_group": "Pm-3m", "property": "relaxed structure and formation energy", "method": {"name": "r²SCAN", "program": "dft", "known_error": "On magnetic metals in our tests, it missed measured formation enthalpies by 0.08 eV per atom and volumes by 2% on average. Its competing phases and elements may have used any of our builds. Put on one zero, their energies agreed within 0.13 meV per atom in nine of ten, but about one magnetic run in fifty ended in another state."}, "notes": ["The hull is built from a list of measured and predicted phases of these elements, in the same method. Most of those were relaxed by a learned potential and then loosely by DFT, which in a few left the potential's cell as it was.", "In our tests the cohesive energies of 22 transition metals missed by 0.4 eV per atom on average, and a compound carries its elements' errors in proportion.", "The states at the Fermi level are averaged over about 0.1 eV.", "The formation energy is relative to hcp Mg and ferromagnetic fcc Ni.", "The relaxed crystal is itself among the listed phases, one from the Materials Project."], "caution": "Some of these results are doubtful; see the notes after them.", "values": {"formation_energy_eV_per_atom": -0.088, "energy_above_hull_meV_per_atom": 57, "cohesive_energy_eV_per_atom": 3.27, "band_gap_eV": 0.0, "states_at_fermi_level_per_eV_per_atom": 0.31, "unenhanced_sommerfeld_coefficient_mJ_per_K2_per_mol_of_atoms": 0.73, "density_g_per_cm3": 5.02, "volume_Å3_per_atom": 13.71, "magnetic_order": "ferromagnetic", "kind_of_order_is_decided_in_this_method": true, "net_moment_μB_per_formula_unit": 0.19, "dimensions_of_bonding": 3, "is_polar": false, "nearest_neighbours_Å": {"Mg–Ni": 2.61}, "neighbours": {"Mg": "8 Ni at 2.61 Å and 6 Mg at 3.02 Å", "Ni": "8 Mg at 2.61 Å and 6 Ni at 3.02 Å"}, "lowest_mixture_of_other_formulas": [{"formula": "Mg2Ni", "space_group": "P6_222", "share_of_atoms": 0.5, "formation_energy_eV_per_atom": -0.123, "structure_is_from": "the Materials Project"}, {"formula": "MgNi2", "space_group": "P6_3/mmc", "share_of_atoms": 0.5, "formation_energy_eV_per_atom": -0.167, "structure_is_from": "the Materials Project"}], "energy_above_that_mixture_meV_per_atom": 57}, "structure": {"cell": {"a": 3.016}, "sites": [["Mg", "1a", 0, 0, 0], ["Ni", "1b", 0.5, 0.5, 0.5]], "relaxed_in": "r²SCAN", "before_relaxation": {"source": "a calculated one from the Open Quantum Materials Database", "space_group": "Pmma", "cell": {"a": 4.361, "b": 2.915, "c": 4.383}, "sites": [["Mg", "2e", 0.25, 0, 0.231], ["Ni", "2f", 0.25, 0.5, 0.7234]]}}, "notes_on_the_results": {"notes": ["DFT reaches this structure both by itself and after a learned potential has taken the relaxation's first steps. No distortion of lower symmetry was looked for, except any that an order of spins or orbitals brings, so the crystal may be unstable against one.", "The crystal's relaxation began in space group Pmma with 4 atoms in the primitive cell, and ended within 0.03 Å of the higher symmetry of space group Pm-3m.", "Another structure of this formula, one built by analogy with a form of MgCo, in space group Fd-3m, lies 50 meV per atom below the crystal. That structure has a formation energy of −0.138 eV per atom and 14.9 Å³ per atom, and is listed with 24 atoms in its primitive cell. On its own mesh of k-points, that structure's gap is zero in r²SCAN.", "DFT often gives a metal weak moments that the real one lacks, so this one's may not be real."]}, "run_times": {"relaxation_and_ground_state": ["The learned potential PET-OMat, first guess at the structure, which DFT may not use (4 atoms): 8 s on 4 vCPUs (Intel Xeon).", "r²SCAN single point, 12 runs: from 6 s (4 atoms, 512 k-points, light settings) to 14 s (2 atoms, 7,260 k-points, spin-polarised) on 4 vCPUs, summing to 2.1 min.", "r²SCAN relaxation, 6 runs: from 9 s (4 atoms, 3,630 k-points, 6 steps) to 52 s (8 atoms, 350 k-points, spin-polarised, 13 steps) on 16 vCPUs, summing to 2.2 min.", "r²SCAN relaxation, 3 runs (4 atoms): from 6 s (250 k-points, 4 steps) to 20 s (648 k-points, 6 steps) on 4 vCPUs, summing to 36 s.", "r²SCAN single point with band energies (2 atoms, 7,260 k-points, bands at 612 k-points, spin-polarised): 16 s on 4 vCPUs (AMD EPYC).", "Together these used 48 vCPU-minutes."]}}